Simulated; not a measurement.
{"material": "amorphous Hf₅₉Si₃₀Al₁₁ oxide", "nominal_atomic_percent": {"Al": 3.74, "Hf": 20.03, "O": 66.04, "Si": 10.19}, "how_its_cells_were_made": "The learned potential PET-MAD-S 1.6 cooled 6 melts of about 100 atoms (starting temperature 4300 to 4500 K) at 96 to 99 K/ps, with its pressure corrected to DFT's, to 45% of their starting temperature, and then to 300 K in a few ps. VASP, in r²SCAN+rVV10 without spin, then relaxed each glass's atoms and volume at 0 K. Springs kept the hot anions from pairing. So fast a quench leaves more disorder than a real glass has, and the composition may really crystallise or unmix.", "cell": "Number 3 of 6. One cell's values scatter about the glass's.", "atoms_in_the_cell": {"Al": 4, "Hf": 20, "O": 66, "Si": 10}, "structure": {"method": "A learned potential's quench, last relaxed in r²SCAN+rVV10 by our DFT code.", "cubic_cell_side_angstrom": 11.081, "positions_angstrom": {"Al": [[8.61, 8.18, 5.55], [4.61, 1.81, 4.48], [2.71, 1.93, 2.08], [10.08, 5.56, 4.55]], "Hf": [[4.14, 2.26, 7.83], [7.27, 5.1, 9.9], [6.91, 6.02, 3.85], [5.29, 6.21, 0.93], [2.62, 8.6, 0.4], [5.33, 10.89, 9.63], [8.89, 5.17, 7.21], [7.84, 1.85, 9.2], [5.7, 2.68, 0.54], [7.05, 8.15, 8.78], [10.73, 4.87, 10.28], [10.89, 7.38, 1.86], [2.32, 5.34, 0.95], [4.47, 10.24, 6.54], [8.44, 3.91, 1.69], [5.04, 10.67, 1.73], [10.59, 7.92, 9.22], [10.41, 2.22, 6.28], [8.0, 10.85, 6.76], [3.28, 6.1, 5.82]], "O": [[8.84, 8.71, 9.37], [6.31, 0.03, 6.03], [5.63, 3.16, 4.78], [6.5, 9.28, 1.9], [8.04, 3.83, 8.45], [7.59, 3.1, 10.82], [7.38, 6.29, 8.14], [6.2, 0.56, 0.3], [6.87, 5.44, 1.97], [2.62, 4.25, 5.75], [7.22, 10.98, 8.69], [7.39, 4.8, 5.73], [2.44, 2.8, 8.52], [10.07, 6.04, 8.64], [2.7, 9.51, 7.01], [9.07, 8.29, 1.79], [2.78, 6.98, 7.49], [1.79, 8.56, 9.53], [0.75, 9.33, 1.23], [11.06, 10.45, 3.49], [2.03, 0.35, 2.16], [0.45, 1.27, 7.59], [5.36, 9.22, 8.31], [9.4, 0.99, 5.02], [5.62, 1.98, 9.34], [4.64, 8.97, 4.92], [10.0, 3.08, 2.79], [1.61, 4.87, 10.32], [3.1, 2.58, 3.72], [9.46, 9.69, 5.47], [4.06, 4.7, 1.6], [10.2, 3.12, 0.3], [3.6, 6.89, 0.06], [0.09, 5.19, 1.5], [10.9, 3.49, 8.66], [10.64, 0.65, 1.26], [0.86, 1.55, 10.22], [7.68, 7.96, 3.99], [10.96, 6.97, 10.89], [3.99, 1.24, 6.04], [9.35, 1.0, 10.1], [5.23, 3.91, 7.31], [4.07, 1.65, 1.08], [3.99, 0.32, 8.33], [1.01, 4.36, 3.74], [1.57, 3.17, 1.59], [8.41, 10.42, 3.23], [7.64, 8.74, 6.88], [2.94, 7.15, 4.26], [9.27, 6.63, 5.81], [5.2, 5.71, 5.34], [10.88, 6.85, 3.72], [1.84, 7.15, 1.7], [0.41, 8.22, 7.47], [5.23, 7.06, 2.97], [4.11, 9.94, 11.01], [8.73, 5.21, 3.45], [6.85, 2.84, 2.11], [8.79, 5.3, 0.07], [5.54, 4.58, 10.7], [10.15, 4.24, 5.86], [0.94, 2.17, 5.12], [6.48, 7.02, 10.47], [4.96, 0.53, 3.41], [8.69, 1.6, 7.36], [3.7, 9.05, 2.33]], "Si": [[0.27, 3.79, 2.36], [10.52, 1.56, 11.01], [1.98, 8.37, 7.85], [4.11, 8.12, 3.63], [9.65, 10.72, 4.21], [7.9, 9.0, 2.61], [0.93, 2.28, 8.76], [5.86, 4.27, 5.89], [1.92, 3.31, 4.64], [0.6, 10.75, 2.02]]}}, "density": {"method": "The volume that VASP's r²SCAN+rVV10 gave after the learned potential's quench.", "known_error": "It was 4% from the measured density (root mean square) in 45 oxide glasses and dense films.", "g_per_cm3": 6.12}, "thermal_conductivity": {"method": "Calculated by the harmonic theory of Allen and Feldman, in r²SCAN+rVV10 without spin, by our plane-wave PAW DFT code. That relaxed the cell's atoms again at its volume, to 0.003 eV/Å, and found its force constants by perturbation theory, at 500 eV and Γ. They were interpolated to 4×4×4 wavevectors, with the long-ranged forces of the Born charges. A mode's diffusivity sums its couplings to the others by the heat flux, and we gave that sum's delta function a Gaussian's standard deviation of 1.3 meV, which is four spacings of the lower half of the modes. The modes have Bose–Einstein statistics, and the structure is frozen at every temperature. Anharmonicity, the long free paths of sound waves, any electrons' heat and a film's interfaces are left out.", "known_error": "It usually reads low, and it failed its check on films. For about 55 bulk oxide glasses at room temperature, it gave a median 0.8 of the measured value, and 0.65 to 1.1 for eight in ten. About a quarter of those were measured as diffusivities, which we multiplied by our own heat capacities. For 19 oxide and nitride films the median was 0.8 too, but that range was 0.5 to 1.6, and it predicted the changes between one laboratory's films no better than assuming none. In–Zn and In–Ga–Zn oxides read 0.45 to 0.75, and no oxide of Hf or Zr could be checked. Other temperatures are nearly unchecked, and the cold values can be much lower still, as Si₃N₄'s was at 100 K.", "cautions": ["Some of these results are doubtful; see the notes after them."], "at_300_k_w_per_m_k": 0.589, "along_x_y_and_z_at_300_k_w_per_m_k": [0.608, 0.571, 0.588], "by_temperature_w_per_m_k": {"100 K": 0.307, "150 K": 0.41, "200 K": 0.488, "250 K": 0.546, "300 K": 0.589, "400 K": 0.646, "500 K": 0.68, "600 K": 0.701}, "notes_on_the_results": {"cautions": ["In this cell, some interpolated modes away from Γ are imaginary, and are left out."]}}, "dielectric_response": {"method": "Perturbation theory in r²SCAN+rVV10 by our DFT code, on a shifted 2×2×2 mesh, with the ions' part from the harmonic modes at Γ. One soft mode can dominate that part in a cell.", "known_error": "These weren't themselves checked against measurements. In 356 oxide cells both constants were a median 2% above those of a method in VASP, whose static constant erred by about 25% against measured oxides. That one was 1.6 to 1.8 times too high for five of nine films with much La or Zr, and only 0.4 to 0.6 of the four highest measured constants, those of Nb₂O₅, SrTa₂O₆, LaLuO₃ and a bismuth borate.", "electronic_dielectric_constant": 3.26, "static_dielectric_constant": 10.8, "mean_born_charges_e": {"Al": 2.99, "Hf": 4.49, "O": -2.06, "Si": 3.44}}, "run_times": ["r²SCAN+rVV10 relaxation, perturbation theory with a field and Allen–Feldman sums in our DFT code (100 atoms): 746 s on 16 vCPUs (AMD EPYC)."]}